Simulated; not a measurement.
{"title": "The residual resistivity of amorphous Ru80B20", "composition, at.%": {"Ru": 80.0, "B": 20.0}, "series": ["The residual resistivity of amorphous Ru–B"], "method": "The Kubo–Greenwood formula, summed by our own script on the levels and velocities of plane-wave PAW DFT in VASP 6.6.1, in r²SCAN, PBEsol and LDA, all on structures that PBEsol relaxed at 520 eV on 2×2×2 k-points. Each method has one self-consistent run on each cell, on 8 other inequivalent k-points, at 400 eV, with a Gaussian smearing of 0.1 eV and the PBE PAW datasets B and Ru. The runs have no spin, and no moments were tried. A periodic cell conducts perfectly by itself, so each one's conductivity, as a mean over directions, was summed with an added scattering rate η of 0.1 to 0.5 eV (a Lorentzian's half width), and fitted to 1/(ρ + aη) + cη. The result is the cells' mean ρ, and the extrapolation is our own. The atoms are at rest, so it leaves out phonons, as well as grain boundaries, surfaces, spin–orbit coupling and localisation beyond the cell.", "structures found by": "Three glasses of 140 atoms in a cube were quenched on the learned potential PET-MAD-XS, which has no spin, with every mass set to 40 u. Each random packing was held at 4200 K for 4 ps, cooled to 1260 K at a fixed volume, in 20 ps, and then further at zero pressure. The learned potential PET-MAD relaxed its atoms, and PBEsol then relaxed those and its volume. That is a far faster quench than any real one, and a deposited film may be less dense, differently ordered, partly crystalline or of several phases.", "our tests": "We haven't tested the size of the glass's cell, or the speed of its quench.", "lab check": "This method missed its lab check on glasses. r²SCAN (or PBEsol, for one with moments) was off by a factor of 1.5 on average, where our limit for passing is 1.35, against the measured resistivities of 14 amorphous alloys of transition metals with Si, Al or N. It was too low for 12 of them, and sevenfold too low for the richest in Si. It also put two of Ti with Si in the wrong order, among three pairs that differ only in composition. All were of two elements, only one had N, and none had Cu, Ru, Rh, Ir, B, C, O or two transition metals.", "results": {"r²SCAN": {"the residual resistivity, in µΩ·cm": 103, "the same from each cell alone, µΩ·cm": [98.3, 104, 106], "the same from η of 0.2 to 0.6 eV, µΩ·cm": 101, "states at the Fermi level, per eV and atom": 0.83}, "PBEsol": {"the residual resistivity, in µΩ·cm": 101, "the same from each cell alone, µΩ·cm": [96.6, 102, 103], "the same from η of 0.2 to 0.6 eV, µΩ·cm": 99.6, "states at the Fermi level, per eV and atom": 0.87}, "LDA": {"the residual resistivity, in µΩ·cm": 100, "the same from each cell alone, µΩ·cm": [96.0, 102, 103], "the same from η of 0.2 to 0.6 eV, µΩ·cm": 99.0, "states at the Fermi level, per eV and atom": 0.87}}, "the methods' range, as % of their mean": 3, "the relaxed cells, in PBEsol": {"density, g/cm³": 11.3, "shortest and typical distance from an atom of the first element to the nearest of the second, Å": {"B–B": [1.76, 3.04], "B–Ru": [2.02, 2.11], "Ru–Ru": [2.4, 2.53]}}, "the first cell": {"vectors, Å": [[11.946, 0.0, 0.0], [0.0, 11.946, 0.0], [0.0, 0.0, 11.946]], "atoms, Å": [["B", 0.07, 0.25, 6.93], ["B", 10.27, 0.51, 10.15], ["B", 5.53, 7.31, 9.9], ["B", 4.75, 3.79, 7.29], ["B", 0.8, 11.82, 2.29], ["B", 7.41, 6.74, 4.72], ["B", 10.72, 11.88, 11.76], ["B", 5.58, 11.83, 6.57], ["B", 2.46, 2.75, 1.87], ["B", 2.29, 9.12, 5.31], ["B", 8.63, 9.51, 8.86], ["B", 1.99, 5.23, 8.25], ["B", 2.72, 2.97, 11.64], ["B", 6.18, 0.52, 0.83], ["B", 3.68, 9.72, 2.24], ["B", 10.8, 2.06, 3.74], ["B", 1.54, 1.41, 8.65], ["B", 9.28, 11.49, 2.13], ["B", 5.21, 4.79, 2.88], ["B", 9.68, 6.57, 10.15], ["B", 8.25, 8.42, 0.86], ["B", 10.61, 4.41, 0.05], ["B", 8.53, 4.48, 1.85], ["B", 2.19, 1.28, 4.89], ["B", 6.1, 5.64, 10.83], ["B", 11.03, 7.29, 3.87], ["B", 9.14, 1.46, 7.7], ["B", 2.83, 11.23, 10.66], ["Ru", 1.24, 9.67, 10.41], ["Ru", 3.16, 1.38, 10.27], ["Ru", 11.39, 8.3, 0.02], ["Ru", 2.84, 11.14, 0.84], ["Ru", 6.59, 1.64, 11.05], ["Ru", 2.37, 11.16, 8.6], ["Ru", 3.49, 5.48, 6.66], ["Ru", 9.69, 5.62, 3.18], ["Ru", 0.53, 0.23, 10.35], ["Ru", 4.22, 10.22, 7.14], ["Ru", 9.57, 10.07, 0.67], ["Ru", 0.03, 5.36, 10.58], ["Ru", 6.45, 8.7, 5.43], ["Ru", 8.83, 8.37, 10.66], ["Ru", 6.5, 1.99, 4.08], ["Ru", 8.16, 8.02, 7.25], ["Ru", 9.68, 4.44, 10.0], ["Ru", 1.93, 11.23, 5.93], ["Ru", 5.39, 6.64, 4.16], ["Ru", 4.85, 3.74, 11.16], ["Ru", 9.14, 7.92, 4.74], ["Ru", 2.61, 0.79, 2.83], ["Ru", 3.76, 9.35, 9.7], ["Ru", 1.15, 4.58, 5.95], ["Ru", 4.99, 5.22, 8.93], ["Ru", 11.0, 10.25, 3.04], ["Ru", 7.48, 6.39, 9.19], ["Ru", 7.84, 0.65, 6.07], ["Ru", 1.11, 4.05, 0.67], ["Ru", 7.45, 7.03, 2.45], ["Ru", 1.79, 6.93, 5.3], ["Ru", 0.27, 0.55, 4.24], ["Ru", 9.5, 0.2, 4.1], ["Ru", 7.07, 3.94, 10.03], ["Ru", 9.93, 7.96, 2.15], ["Ru", 8.54, 3.31, 0.15], ["Ru", 2.74, 3.28, 8.27], ["Ru", 0.27, 10.64, 0.68], ["Ru", 9.46, 11.26, 7.87], ["Ru", 8.86, 2.02, 9.78], ["Ru", 5.64, 8.21, 8.06], ["Ru", 3.5, 0.98, 7.29], ["Ru", 3.16, 7.06, 8.74], ["Ru", 2.54, 4.89, 10.31], ["Ru", 5.41, 4.3, 5.28], ["Ru", 8.74, 0.69, 0.31], ["Ru", 4.86, 6.79, 1.7], ["Ru", 1.77, 10.2, 3.36], ["Ru", 6.59, 7.44, 11.85], ["Ru", 11.18, 6.37, 5.74], ["Ru", 6.43, 11.1, 4.57], ["Ru", 6.26, 6.29, 6.67], ["Ru", 11.3, 7.9, 9.52], ["Ru", 0.64, 6.71, 7.76], ["Ru", 10.56, 8.62, 7.08], ["Ru", 0.14, 8.82, 5.02], ["Ru", 8.72, 2.44, 2.76], ["Ru", 10.87, 2.24, 11.63], ["Ru", 0.92, 2.87, 10.23], ["Ru", 4.1, 6.58, 11.28], ["Ru", 6.28, 9.46, 10.23], ["Ru", 4.13, 1.62, 0.83], ["Ru", 10.43, 1.61, 5.99], ["Ru", 4.07, 7.86, 6.08], ["Ru", 1.07, 2.03, 6.62], ["Ru", 7.36, 0.29, 2.53], ["Ru", 8.34, 3.04, 5.36], ["Ru", 6.94, 10.42, 7.63], ["Ru", 11.01, 3.6, 2.16], ["Ru", 10.8, 3.9, 4.86], ["Ru", 11.0, 10.86, 5.73], ["Ru", 7.95, 11.27, 10.24], ["Ru", 5.72, 2.02, 6.48], ["Ru", 3.75, 4.39, 1.27], ["Ru", 5.05, 11.73, 9.01], ["Ru", 7.1, 1.05, 8.4], ["Ru", 4.94, 11.43, 11.39], ["Ru", 3.2, 7.89, 3.33], ["Ru", 11.51, 6.05, 1.21], ["Ru", 5.7, 8.99, 2.82], ["Ru", 3.13, 5.15, 3.98], ["Ru", 4.14, 10.03, 4.56], ["Ru", 6.61, 5.02, 0.93], ["Ru", 10.92, 0.92, 1.88], ["Ru", 8.25, 9.75, 3.05], ["Ru", 0.61, 7.99, 2.61], ["Ru", 2.15, 6.3, 1.4], ["Ru", 7.28, 4.6, 3.57], ["Ru", 1.61, 7.2, 10.82], ["Ru", 8.69, 5.47, 5.83], ["Ru", 6.9, 10.25, 0.79], ["Ru", 8.61, 10.16, 5.71], ["Ru", 6.3, 2.63, 1.63], ["Ru", 1.33, 3.04, 3.72], ["Ru", 10.42, 10.32, 10.15], ["Ru", 11.9, 4.11, 8.19], ["Ru", 10.03, 6.11, 8.04], ["Ru", 11.93, 10.51, 8.17], ["Ru", 5.15, 2.46, 9.0], ["Ru", 0.47, 5.5, 3.51], ["Ru", 9.05, 6.12, 0.35], ["Ru", 1.83, 8.92, 7.38], ["Ru", 4.22, 2.85, 3.3], ["Ru", 7.1, 4.11, 7.48], ["Ru", 4.29, 0.64, 4.84], ["Ru", 4.61, 9.01, 0.31], ["Ru", 1.29, 1.37, 0.59], ["Ru", 9.58, 3.55, 7.51], ["Ru", 3.3, 2.98, 5.67], ["Ru", 2.09, 8.72, 0.74], ["Ru", 11.18, 1.52, 8.49], ["Ru", 4.86, 11.53, 2.47]]}, "run_times": ["melting and quenching, on the learned potential PET-MAD-XS, 3 runs (140 atoms): 1,099 to 1,123 s each on 4 vCPUs (AMD EPYC).", "relaxations with the learned potential PET-MAD, and not DFT, 3 runs (140 atoms): 29 to 47 s each on 4 vCPUs (AMD EPYC).", "PBEsol relaxation, in VASP, 4 runs (140 atoms): 397 to 3,557 s each on 32 vCPUs (AMD EPYC).", "r²SCAN single point with optical matrix elements, in VASP, 3 runs (140 atoms): 1,043 to 1,660 s each on 32 vCPUs (AMD EPYC, Intel Xeon).", "PBEsol single point with optical matrix elements, in VASP, 3 runs (140 atoms): 662 to 1,157 s each on 32 vCPUs (AMD EPYC, Intel Xeon).", "LDA single point with optical matrix elements, in VASP, 3 runs (140 atoms): 625 to 1,082 s each on 32 vCPUs (AMD EPYC)."]}